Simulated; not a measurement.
{"formula": "GdBi2AuO6", "space_group": "P2/m", "property": "magnetic ground state among collinear orders", "method": {"name": "r²SCAN", "program": "dft", "known_error": "On compounds whose moments are Gd's in our tests, it told rightly whether a magnet has a net moment or is an antiferromagnet in 74 of 88, and gave a net moment to 14 of the 68 antiferromagnets. Its competing phases and elements may have used any of our builds. Put on one zero, their energies agreed within 0.13 meV per atom in nine of ten, but about one magnetic run in fifty ended in another state."}, "notes": ["The moments are spins alone, and a site's is that within a sphere whose radius is about 0.4 of its atom's shortest bond.", "The values with spin–orbit coupling rest on a further run, with no atom moved and the spins started along c. All the others leave it out.", "The gap in r²SCAN is typically 20 to 30% too narrow, by our tests."], "caution": "Some of these results are doubtful; see the notes after them.", "structure": {"cell": {"a": 3.929, "b": 5.606, "c": 6.921, "beta": 98.76}, "sites": [["Gd", "1a", 0, 0, 0], ["Bi", "2n", 0.4028, 0.5, 0.7413], ["Au", "1c", 0, 0, 0.5], ["O", "2j", 0.5, 0.2613, 0], ["O", "4o", 0.0638, 0.2399, 0.2942]], "relaxed_in": "r²SCAN", "starting_structure": "a calculated one, made by putting other elements into a structure from the Materials Project or the Crystallography Open Database and relaxing it with the learned potential PET-OMat"}, "values": {"magnetic_order": "antiferromagnetic", "kind_of_order_is_decided_in_this_method": true, "net_moment_μB_per_formula_unit": 0.0, "site_moments_μB": {"Gd": [6.9, -6.9]}, "with_spin_orbit": {"sizes_of_spin_moments_μB": {"Gd": 6.87}}, "without_it_on_the_same_k_points": {"sizes_of_spin_moments_μB": {"Gd": 6.9}}, "list_of_orders": [{"order": "the ground state's order (spins opposed in all of the Gd–Gd pairs at 3.93 Å, all at 5.61 Å and none at 6.92 Å)", "energy_meV_per_magnetic_atom": -0.7}, {"order": "spins opposed in all of the Gd–Gd pairs at 3.93 Å, all at 5.61 Å and all at 6.92 Å", "energy_meV_per_magnetic_atom": -0.6}, {"order": "spins opposed in all of the Gd–Gd pairs at 3.93 Å, none at 5.61 Å and none at 6.92 Å", "energy_meV_per_magnetic_atom": -0.5}, {"order": "spins opposed in all of the Gd–Gd pairs at 3.93 Å, none at 5.61 Å and all at 6.92 Å", "energy_meV_per_magnetic_atom": -0.4}, {"order": "parallel spins", "energy_meV_per_magnetic_atom": 0}]}, "ground_state": {"method": "r²SCAN", "program": "dft", "energy_above_hull_meV_per_atom": 0}, "notes_on_the_results": {"notes": ["By their coarse meshes of k-points, the list's energies can be several meV off.", "The lowest orders that were compared lie within 1 meV per magnetic atom of each other, so in this method the crystal would order only below about 10 K, if at all, unless other pairs of spins couple more strongly.", "Spins are opposed in all of the Gd–Gd pairs at 3.93 Å and in all at 5.61 Å. The spins form alternating (110) layers, 3.2 Å apart.", "This is the lowest state found from eight collinear starts. The list's distances and energies, per Gd, are from rougher runs with fewer k-points, on the structure relaxed from parallel spins. With the full k-points, and relaxed only where that promised a gain, this state lies 0.7 meV per Gd below parallel spins. Relaxing this order promised next to no gain, so its structure is the one to which the parallel start relaxed. The list leaves out further states, from −0.2 up."]}}